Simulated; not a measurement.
{"formula": "InTe", "space_group": "Fm-3m", "property": "relaxed structure and ground state", "method": {"name": "rVV10", "program": "VASP 6.6.1", "in_general": "The crystal is relaxed with density functional theory in VASP, a plane-wave PAW code, using rVV10, a nonlocal van der Waals functional, with spin. DFT starts from a learned potential's guess (PET-MAD or PET-OMat) where that lies near the starting structure, and from the starting structure too where the guess goes far. A few collinear magnetic orders are tried wherever a moment survives, and the relaxation keeps the starting symmetry unless such an order lowers it. All this is at 0 K, for perfectly ordered crystals, without zero-point energy, spin–orbit coupling or a Hubbard U. VASP gives the energies, forces and stresses, and our own optimiser moves the atoms and the cell, with the stress corrected for the finite cutoff."}, "values": {"volume_Å3_per_atom": 32.0, "density_g_per_cm3": 6.29, "formation_energy_eV_per_atom": -0.293, "band_gap_eV": 0.0, "magnetic_order": "none"}, "structure": {"cell": {"a": 6.35}, "sites": [["In", "4a", 0, 0, 0], ["Te", "4b", 0.5, 0.5, 0.5]], "relaxed_in": "rVV10", "starting_structure": "a measured one from the Crystallography Open Database", "before_relaxation": {"space_group": "Fm-3m", "cell": {"a": 6.16}, "sites": [["In", "4a", 0, 0, 0], ["Te", "4b", 0.5, 0.5, 0.5]]}}, "measured": ["Measured at an unlisted temperature: a = 6.160 Å (Science 147, 1569, 1965; COD 1539306). That crystal was made under high pressure. The relaxed volume is 9.5% larger."], "notes_on_the_results": {"notes": ["Relaxed InTe: space group Fm-3m, 2 atoms in the primitive cell, 32.00 Å³ per atom, 6.29 g/cm³", "Neighbours: In has 6 Te at 3.17 Å [InTe₆ octahedron]. Te has 6 In at 3.17 Å.", "Formation energy: −0.293 eV per atom, from fcc In (space group Fm-3m, not its usual form) and trigonal Te (space group P3_121).", "Magnetism: no moments survive from a start with parallel spins.", "Band gap (rVV10): none, so it is a metal. The density of states at the Fermi level, averaged over about 0.1 eV, is 0.54 per eV per atom."]}, "run_times": {"this_calculation": ["VASP, rVV10 single point (2 atoms, 4×4×4 k-mesh, spin-polarised, light settings): 14 s on 16 vCPUs (AMD EPYC).", "The learned potential PET-OMat, finite-difference Hessian to precondition DFT's relaxation, 2 runs (2 atoms): 7 to 9 s each on 4 vCPUs (AMD EPYC).", "VASP, rVV10 relaxation, 2 runs (2 atoms, 3 steps): 40 s (9×9×9 k-mesh) and 2.3 min (12×12×12 k-mesh) on 16 vCPUs.", "VASP, rVV10 single point with band energies (2 atoms, 9×9×9 k-mesh, bands at 72 k-points): 21 s on 16 vCPUs (Intel Xeon).", "Together these used 57 vCPU-minutes."]}}